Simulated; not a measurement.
{"formula": "BaSrTiS4", "space_group": "P2_1/m", "property": "point defect", "of": {"defect": "Ti vacancy"}, "method": {"name": "r²SCAN+rVV10 supercell at one k-point, searched from several starting structures in PBEsol, corrected for its size, and set against HSE06's band edges", "program": "VASP 6.6.1, with our DFT code for the band edges and the permittivity, and pydefect 0.10.1 for the correction", "known_error": "This sort of defect wasn't checked systematically, but donors' levels deeper than 0.1 eV were 0.4 eV from measured ones on average, and anion vacancies' 0.6 eV, and localised holes were up to 0.8 eV too deep; formation energies were 0.5 eV off for Schottky and Frenkel pairs, nearly all in halides, and a like calculation of neutral oxygen vacancies was 0.8 eV off."}, "notes": ["Charges from +2 to −4 were calculated, in a supercell of 56 atoms whose images lie 11.3 Å apart. There, at one mean-value k-point, away from Γ, VASP relaxed 45 defect structures with PBEsol, and then, with r²SCAN+rVV10, the best at each charge that the defect held. A relaxation stops, often at its first step in the second functional, once it is predicted to gain under 4 meV more in the first or 8 meV in the second, and that gain is counted. One that runs out of steps may have up to 50 meV left. The size correction (after Kumagai and Oba) uses a static permittivity taken as 9 to 74 by axis. In our DFT code's perturbation theory with r²SCAN a polar vibration is too near zero in frequency to fix the permittivity, and that vibration is taken as real and very soft.", "At a charge of −2 or above, the vacancy's holes can bond the anions around it in many ways. So further starting structures brought those anions together, or moved one towards the empty site. The most promising new structures, if any, were also relaxed in r²SCAN+rVV10, and count where it finds them clearly lower. A still lower one isn't ruled out.", "The remaining notes are on the crystal's structure and ground state.", "The gap in r²SCAN+rVV10 is typically 20 to 30% too narrow, by our tests."], "caution": "Some of these results are doubtful; see the notes after them.", "values": {"host_band_gap_eV": 3.13, "stable_charges": [2, 0, -2, -4], "further_charges_may_be_stable": true, "transition_levels": [{"charges": "+2/0", "above_valence_band_eV": 1.56, "below_conduction_band_eV": 1.57}, {"charges": "0/-2", "above_valence_band_eV": 1.68, "below_conduction_band_eV": 1.45}, {"charges": "-2/-4", "above_valence_band_eV": 2.57, "below_conduction_band_eV": 0.56}], "formation_energy_with_fermi_level_at_valence_band_top_eV": {"+2": -1.44, "+1": 0.16, "0": 1.68, "-1": 3.85, "-2": 5.05, "-4": 10.2}, "formation_energy_with_fermi_level_in_mid_gap_eV": 1.68, "growth_for_these_energies": {"favours_the_defect": "most", "chemical_potentials_from_elements_at_0_K_eV": {"Ti": -4.61}, "in_equilibrium_with": ["the phases into which the crystal would decompose, in its place", "solid BaTiS₃ from Alexandria", "solid BaS₃ from the Materials Project"]}, "opposite_growth": {"chemical_potentials_from_elements_at_0_K_eV": {"Ti": -2.25}, "in_equilibrium_with": ["the phases into which the crystal would decompose, in its place", "solid BaTiS₃ from Alexandria", "solid Ti₂S₃ (structure by analogy)", "solid Ba₂TiS₄ from the Materials Project"], "adds_to_formation_energy_eV": 2.36}, "capture_of_a_carrier": {"charge_before": 1, "captures": "hole", "zero_phonon_line_eV": 1.61, "relaxation_energy_eV": null, "mean_phonon_energy_meV": null, "huang_rhys_factor": null, "classical_barrier_to_nonradiative_capture_eV": null, "emission_peak_if_radiative_eV": null, "emission_width_at_300_K_eV": null}}, "structure": {"cell": {"a": 6.799, "b": 6.709, "c": 8.652, "beta": 108.51}, "sites": [["Ba", "2e", 0.2219, 0.25, 0.4296], ["Sr", "2e", 0.2805, 0.25, 0.9515], ["Ti", "2e", 0.7203, 0.25, 0.8062], ["S", "2e", 0.902, 0.25, 0.0715], ["S", "2e", 0.9188, 0.25, 0.6399], ["S", "4f", 0.503, 0.0059, 0.2508]], "relaxed_in": "r²SCAN+rVV10", "starting_structure": "a calculated one from the Alexandria database"}, "ground_state": {"method": "r²SCAN+rVV10", "program": "our DFT code", "energy_above_hull_meV_per_atom": 20, "magnetic_order": "none"}, "notes_on_the_results": {"notes": ["Aligned by the mean electrostatic potential, HSE06's valence-band top lies 0.34 eV below r²SCAN+rVV10's, and its conduction-band bottom 0.30 eV above r²SCAN+rVV10's, whose gap is 2.49 eV with the supercell's settings. Unless it is said below, a deep level stays put while those edges move, so its depth changes by that edge's shift.", "The level (+2/0) takes more than one electron at once, but there the charge +1 lies 0.04 eV higher, so near that a negative U isn't shown. The level (0/−2) takes more than one electron at once (negative U), and there the charge −1 lies 0.48 eV higher. The level (−2/−4) takes more than one electron at once (negative U), and there the charge −3 lies 0.20 eV higher with its hole self-trapped (and its self-interaction taken out).", "At a charge of −4, its 4 nearest S (at first 2.23 to 2.26 Å away) move about 0.25 Å outwards. At a charge of −2, its 4 nearest S (at first 2.23 to 2.26 Å away) move by up to 0.3 Å outwards and 0.5 Å inwards, and two S have formed a bond of 2.11 Å. At a charge of 0, one S atom nearby moves 1.9 Å, into the empty site, and then has 2 S at 2.05 to 2.08 Å. At a charge of +2, one S atom nearby moves 2.2 Å, into the empty site, and then has 3 S at 2.06 Å.", "These energies put the crystal 20 meV per atom above its competing phases of other formulas, which is within the functional's error, so it is taken as level with them, which narrows the chemical potentials' range or fixes them.", "The energy for the charge of −3 is that of a trapped hole, with its self-interaction taken out.", "At a charge of +1 the defect can capture a hole from the valence-band top, which frees 1.61 eV. The energy that the atoms then give to phonons is uncertain, since before they move the captured carrier may lie partly in a band, so it isn't given, and nor is what follows from it. Any error in HSE06's gap passes into these energies. This capture is at the level (+2/+1), 1.61 eV above the valence-band top and 1.52 eV below the conduction-band bottom. That isn't among the levels above, since the state at a charge of +1 misses being stable by 0.04 eV where it comes nearest. In that state, with one unpaired electron and 83% of the atoms' spin on two S, one S atom nearby moves 1.9 Å, into the empty site, and then has 2 S at 2.05 Å.", "With the Fermi level at the valence-band top, the formation energy is 7.82 eV at a charge of −3. By these runs that charge is never stable.", "With the Fermi level less than 0.72 eV above the valence-band top, or less than 0.61 eV below the conduction-band bottom, its energy is below zero, so it would form until it had pushed the Fermi level back.", "The size correction reaches 1.6 eV, so the energy at a charge of −4 is less sure. At a charge of +2 it has in effect become S on Ti's site beside a vacancy of S. No barrier to that change was calculated, so a plain vacancy may persist, with other levels. Only the nearest neighbours are listed, so longer bonds may be left out. HSE06 often makes so wide a gap too narrow, by a few tenths of an eV or, in the widest, by over 2 eV, so levels may lie further from one edge or both than is given, and one just inside the true gap may be missed. The edges' error also passes into the formation energies of charged states, and of those with a shallow or localised carrier.", "The charge 0 is stable by only 0.12 eV, which is within this method's error, so it may not be stable at all."]}, "run_times": {"this_property": ["Our DFT code, r²SCAN single point, 2 runs (14 atoms): 10 s (24 k-points) and 26 s (96 k-points) on 4 vCPUs (AMD EPYC).", "Our DFT code, r²SCAN single point with band energies (14 atoms, 24 k-points, bands at 85 k-points): 18 s on 16 vCPUs (AMD EPYC).", "Our DFT code, r²SCAN single point with band energies, 2 runs (14 atoms, 24 k-points): 13 s (bands at 10 k-points) and 18 s (bands at 28 k-points) on 4 vCPUs (AMD EPYC).", "Our DFT code, HSE06 single point with band energies (14 atoms, 24 k-points, bands at 3 k-points): 99 s on 16 vCPUs (AMD EPYC).", "Our DFT code, r²SCAN single point with band energies (14 atoms, 72 k-points, bands at 4 k-points): 15 s on 4 vCPUs (AMD EPYC).", "Our DFT code, r²SCAN DFPT Γ-point phonons, permittivity and Born charges with their ground state (14 atoms, 48 k-points, further k-points of its own for the field's response): 55 s on 16 vCPUs (AMD EPYC).", "pydefect, finite-size charge corrections, 49 runs: 2 to 8 s each on 4 vCPUs, summing to 2.3 min.", "Its runs, timed or not, include those on the perfect crystal, and any on an element, but not those behind its hull of competing phases."]}}